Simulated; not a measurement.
{"formula": "FeAlTeO6", "space_group": "P-31c", "property": "band gap", "method": {"name": "HSE06, without phonons or spin–orbit coupling, but for the values that name the coupling", "program": "dft", "known_error": "In our tests on 44 magnetic insulators of 3d metals, HSE06 missed the measured gap, mostly an edge of absorption, by 0.7 eV on average, and was usually too wide."}, "notes": ["Excitations within a partly filled d shell can absorb light far below this gap.", "That is with the moments along c, and is only an estimate, since a magnet's band edges may be other states in the two methods.", "The remaining notes are on the crystal's structure and ground state.", "r²SCAN+U can choose the wrong magnetic order, or give one to a crystal that really has none."], "values": {"band_gap_eV": 3.47, "gap_type": "direct", "valence_top_at": "L", "conduction_bottom_at": "L", "least_direct_gap_eV": 3.47, "band_gap_with_spin_orbit_eV": 3.46, "sizes_of_the_largest_moments_within_atomic_spheres_μB": {"Fe": 4.15}}, "structure": {"cell": {"a": 4.926, "c": 8.771}, "sites": [["Fe", "2b", 0, 0, 0], ["Al", "2c", "1/3", "2/3", 0.25], ["Te", "2d", "2/3", "1/3", 0.25], ["O", "12i", 0.0036, 0.3493, 0.1323]], "relaxed_in": "r²SCAN+U (U = 2.5 eV on Fe)", "starting_structure": "a calculated one from the Alexandria database"}, "ground_state": {"method": "r²SCAN+U", "program": "dft", "energy_above_hull_meV_per_atom": 70, "band_gap_eV": 2.4, "band_gap_with_spin_orbit_eV": 2.4, "magnetic_order": "antiferromagnetic"}, "notes_on_the_results": {"notes": ["The gap with spin–orbit coupling is HSE06's, less the 0.01 eV that the coupling takes from the gap in r²SCAN+U on this structure."]}, "run_times": {"this_property": ["HSE06 single point with band energies (18 atoms, 48 k-points, bands at 3 k-points, spin-polarised): 32 s on 16 vCPUs (AMD EPYC)."]}}